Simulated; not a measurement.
{"formula": "BiO(IO3)", "space_group": "Pca2_1", "property": "an insulator's quasiparticle gap, as photoemission measures it", "method": {"name": "G₀W₀, starting from the crystal as relaxed in r²SCAN+rVV10", "program": "dft", "settings": {"start": "PBE"}, "as_run": ["G₀W₀ from PBE, by the DFT code, on the structure that r²SCAN+rVV10 relaxed in the DFT code, with the screening's full dependence on frequency and without spin–orbit coupling or phonons."], "by_quantity": ["band gap, least direct gap: G₀W₀ from PBE"], "in_general": "One step of many-body perturbation theory corrects a starting functional's band edges for screened exchange and correlation. Excitons, phonons and spin–orbit coupling, which usually lower absorption edges, are left out. Started from r²SCAN it averaged 0.1 eV above 24 simple solids' measured gaps, and started from HSE06 0.3, scattering by 0.2. From r²SCAN, shallow filled d levels left gaps too narrow, by 1.4 eV in CuCl and 0.5 in ZnO, probably partly because our basis is incomplete. The DFT code calculates the quasiparticle levels. Our own scripts extrapolate them in plane waves and k-points, interpolate the corrections onto the crystal's denser bands, and for heavy atoms may estimate spin–orbit coupling from its effect in r²SCAN.", "caveats": ["One step of GW depends on its start. From PBE it usually leaves gaps too narrow, most with shallow filled d levels, or where it more than doubles PBE's gap."]}, "notes": ["G₀W₀ from PBE, by the DFT code, on the structure that r²SCAN+rVV10 relaxed in the DFT code, with the screening's full dependence on frequency and without spin–orbit coupling or phonons."], "caution": "Some of these results are doubtful; see the notes after them.", "values": {"band_gap_by_G₀W₀_from_PBE_in_eV": 3.7, "least_direct_gap_by_G₀W₀_from_PBE_in_eV": 3.92, "excess_of_the_least_direct_gap_over_the_band_gap_by_G₀W₀_from_PBE_in_eV": 0.22}, "structure": {"cell": {"a": 5.621, "b": 11.016, "c": 5.702}, "sites": [["Bi", "4a", 0.016, 0.1102, 0], ["I", "4a", 0.0021, 0.368, 0.4776], ["O", "4a", 0.1177, 0.2189, 0.3859], ["O", "4a", 0.1531, 0.7017, 0.227], ["O", "4a", 0.2398, 0.001, 0.7359], ["O", "4a", 0.2418, 0.4315, 0.1342]], "relaxed_in": "r²SCAN+rVV10", "starting_structure": "a measured one from the Crystallography Open Database"}, "notes_on_the_results": {"notes": ["Band gap by G₀W₀: 3.70 eV, indirect, from the zone-boundary point k = (0.5, 0.5, 0) to the zone-boundary point k = (0, 0.5, 0). The least direct gap is 3.92 eV, at the zone-boundary point k = (0, 0.5, 0). Here k is in the reciprocal axes of the conventional cell.", "In PBE, G₀W₀'s two edge states lie 2.44 eV apart. With bare exact exchange in place of PBE's exchange and correlation they would lie 10.2 eV apart, so screening takes back 6.5 eV. The quasiparticles' weights Z are 0.75 at the top and 0.81 at the bottom.", "Convergence: 18 k-points, with the screening and the empty bands cut off at 100 eV, give an unconverged 3.29 eV. Extrapolating the mesh, from 8 and 18 points, changes that by 0.00 eV. Extrapolating the basis, by runs with harder PAW files and cutoffs of up to 260 eV on a coarser mesh, and by a remainder that is fitted to higher cutoffs in small cells, changes it by +0.41 eV. An edge lies between the mesh's points, where the correction is interpolated. The numerical error is about ±0.10 eV, mostly from the basis.", "Spin–orbit coupling narrows r²SCAN's gap by 0.23 eV."], "on_the_method": {"caveats": ["An edge lies between the mesh's points, where the correction is interpolated. The numerical error is about ±0.10 eV, mostly from the basis."], "uncertainty_of_the_calculation": {"band gap": "0.1 eV"}}}, "run_times": {"this_calculation": ["G₀W₀@PBE quasiparticle energies with their ground state, 3 runs (24 atoms): from 66 s (2 k-points, 914 bands, 100 eV screening cutoff) to 6.0 min (8 k-points, 914 bands, 100 eV screening cutoff) on 4 vCPUs (AMD EPYC), summing to 9.3 min.", "G₀W₀@PBE quasiparticle energies with their ground state, 3 runs (24 atoms): from 3.7 min (2 k-points, 1,827 bands, 165 eV screening cutoff) to 27 min (18 k-points, 914 bands, 100 eV screening cutoff) on 16 vCPUs (Intel Xeon), summing to 56 min.", "r²SCAN+rVV10 single point with band energies (24 atoms, 24 k-points, bands at 7 k-points): 17 s on 4 vCPUs (AMD EPYC).", "r²SCAN single point (24 atoms, 24 k-points): 15 s on 4 vCPUs (AMD EPYC).", "r²SCAN single point (24 atoms, 120 k-points): 10 s on 16 vCPUs (AMD EPYC).", "r²SCAN single point with band energies, 3 runs (24 atoms, 24 k-points): from 13 s (bands at 48 k-points) to 21 s (bands at 61 k-points) on 16 vCPUs, summing to 54 s.", "r²SCAN single point with band energies (24 atoms, 24 k-points, bands at 4 k-points): 13 s on 4 vCPUs (AMD EPYC).", "r²SCAN+SOC single point with band energies (24 atoms, 24 k-points, with a search for the band edges over many further k-points): 33 s on 16 vCPUs (AMD EPYC).", "Together these used 16 vCPU-hours."]}}